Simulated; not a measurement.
{"formula": "Mg2RhPt", "space_group": "P4/mmm", "property": "plasma frequency and Fermi velocity", "method": {"name": "r²SCAN", "program": "The DFT code and BoltzTraP2 26.3.1", "known_error": "In our tests on 28 metals, its plasma frequencies missed the measured ones by 13% in the median and were mostly too high, most of all in the magnets Fe and FeSn, at 1.7 and 2.6 times the measured."}, "notes": ["BoltzTraP2 interpolated the bands from 726 irreducible k-points. The sums over the Fermi surface are at 300 K, without spin–orbit coupling. The plasma frequency is Drude's, unscreened. All electrons are taken to have one mean free path λ, which isn't calculated. Correlations that make electrons heavier are left out."], "structure": {"cell": {"a": 3.115, "c": 6.189}, "sites": [["Mg", "2g", 0, 0, 0.2433], ["Rh", "1c", 0.5, 0.5, 0], ["Pt", "1d", 0.5, 0.5, 0.5]], "relaxed_in": "r²SCAN", "starting_structure": "a calculated one from the Open Quantum Materials Database"}, "values": {"plasma_frequency_eV": 5.91, "rms_fermi_velocity_1e5_m_per_s": 7.96, "resistivity_times_mean_free_path_1e-16_ohm_m2": 12.5, "lowest_plasma_frequency_eV": 5.4, "highest_plasma_frequency_eV": 6.15, "resistivity_times_mean_free_path_along_best_axis_1e-16_ohm_m2": 11.2, "resistivity_times_mean_free_path_along_worst_axis_1e-16_ohm_m2": 16.1}, "ground_state": {"method": "r²SCAN", "program": "dft", "energy_above_hull_meV_per_atom": 28, "magnetic_order": "none"}, "notes_on_the_results": {"notes": ["The plasma frequency is 6.15 eV in the ab plane and 5.40 along c, with a root mean square of 5.91. On their own k-mesh, these sums have 0.32 states per eV and atom at the Fermi level.", "The resistivity times λ is 11.2 × 10⁻¹⁶ Ω m² in the ab plane and 16.1 along c, with a harmonic mean of 12.5.", "The remaining notes are on the crystal's structure and ground state.", "The crystal lies 28 meV per atom above another structure of this formula, one from the Materials Project in space group Fm-3m."]}, "run_times": {"this_property": ["r²SCAN single point with band energies, 5 runs (4 atoms, 810 k-points): from 9 s (bands at 126 k-points) to 17 s (bands at 726 k-points) on 4 vCPUs (Intel Xeon), summing to 63 s.", "BoltzTraP2, band interpolation and Boltzmann transport, 3 runs (4 atoms, 5 bands): from 8 s (126 irreducible k-points) to 13 s (726 irreducible k-points) on 4 vCPUs (AMD EPYC), summing to 31 s.", "Together these used 6.3 vCPU-minutes."]}}